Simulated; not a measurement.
{"subject": "A step of wet etching: the Nb–O bond of NbO(OH)₂–ONbO(OH)₂, attacked in water by H₃O⁺ (hydrolysis), with 3 further water molecules", "context": "The cluster is a free molecule that stands for one site of Nb₂O₅, with no lattice to hold it. A metal starts with at most four neighbours here, fewer than it has in many solids, and so may react far more easily than its film. Its levels include its uptake of water, which is taken to be fast, so they aren't like for like with a nonmetal's. It can take up only the case's own few waters, which it shares with any second metal, so it may still have too few. The etchant is met in acid baths. Clusters and etchants are crossed systematically, so this needn't be a workable etch, and one step's rate isn't a film's etch rate.", "cluster_smiles": "[O]=[Nb]([OH])([OH])[O:2][Nb:1](=[O])([OH])[OH]", "etchant_smiles": "[OH3+:3]", "numbered_atoms": "1 is the centre, 2 leaves it, and 3 or an atom like it attacks. Protons on N, O, S and halogens are free to move, so the names are of the starting forms.", "total_charge": 1, "method": {"search": "A learned potential (OrbMol-v2), with a correction for the solvent that we fitted to DFT, searched at random for the complexes, intermediates and saddles, with protons passing directly or by way of the other molecules. It kept only paths on which the named etchant breaks the named bond, though a water may bind the centre too, and which leave the cluster's other bonds whole. So an attack by another of the molecules, on another bond or on a capping group may be faster. It also left out structures with a further bridge to a metal, which can be much lower. Most of that search ran on a quicker network that we taught to copy the potential, which then refined the lowest. A second search tried more of the waters on each metal, and other ways of sharing them and their protons, at the minima and saddles of the likelier paths, and a third did so again at those that then seemed to decide the barrier. DFT converged those that seemed clearly lower, and ωB97M-V chose among them. B3LYP-D4 binds each of a metal's ligands about 10 kJ/mol more weakly than ωB97M-V. That, and its liking for H₃O⁺, were then allowed for in choosing those forms, the paths and the side wells. All structures are closed shells, so no path by way of radicals, or of the solid's own electrons and holes, was searched.", "structures_and_vibrations": "B3LYP-D4 in PySCF, in a C-PCM continuum of water with SMD's radii (but at least 2 Å for metals), then converged the lowest candidates, followed each saddle downhill to both its ends by relaxations in short steps, and gave the vibrations, by differences of its forces. Its basis is def2-SVP on H to F, and def2-TZVP on heavier atoms without the main groups' f functions, with diffuse functions on N, chalcogens and halogens. Every structure, vibration and energy here is from DFT or beyond. ", "energies": "Final energies are single points by PySCF, in the def2-TZVPD basis with density fitting, in SMD's continuum of water at 25 °C, with SMD18's radii for Br and I and at least 2 Å for each metal. Elements past Kr have def2's scalar-relativistic core potentials, and there is no other relativity, no spin–orbit coupling and no counterpoise correction. The second continuum is C-PCM, with 1.2 times the van der Waals radii (1.32 Å for H, and at least 2.4 Å for metals) and no surface tensions. The values in a vacuum are on the same structures. There most ions with two or more negative charges don't bind their last electrons, which only the basis holds in. CCSD(T) is a composite estimate of its basis limit in a vacuum, with ωB97M-V's solvation energy added: Hartree–Fock in quadruple zeta, MP2's correlation extrapolated from triple and quadruple zeta (both by PySCF), and Psi4's DLPNO-CCSD(T) less its local MP2 in triple zeta, with its normal cut-offs, but for a tight one on pairs and looser ones on triples. The bases are jun-cc-pV(n+d)Z for H, B to F and Al to Cl, cc-pwCVnZ for the d block, and aug-cc-pwCVnZ less its highest diffuse shell for the heavier p block, with core potentials from Cu on. The d block's outer cores and the heavier p block's d shells are correlated, and other cores are frozen. On 14 small reactions of ours, the local approximation was 0.014 eV (0.6% of their mean size) from canonical CCSD(T) on average, and at most 0.04 eV (3%), and bound every complex a little too weakly. ωB97M-V was repeated in def2-QZVPPD, as a check of the basis. Psi4 repeated ωB97M-V as a second code, with PCMSolver's IEF-PCM on the same spheres, in the median of five tilings. It began from PySCF's orbitals in a small basis, and took from PySCF SMD's surface tensions and any core potentials' integrals.", "charges_and_bond_orders": "Charges, Wiberg's bond orders (both in intrinsic atomic orbitals) and frontier levels are ωB97M-V's in SMD. Atoms are numbered by their lines in that point's own structure, and angles are in degrees.", "free_energies": "A free energy adds to each method's energy the zero-point and thermal terms of a rigid rotor and harmonic oscillator, with Grimme's free-rotor entropy for soft modes, at 1 mol/L. Each state is the lowest arrangement that was found for it, with no symmetry number or entropy of conformers, so values are for one bond. Changes of conformer and of hydrogen bonds, the moves of protons away from an intermediate's centre or within the reactants' and products' complexes, and a metal's uptake of water are all taken to be fast.", "barriers_and_rates": "The barrier is the largest rise in free energy along the path, from the separate reactants, their complex, or any intermediate that is reached before that rise's top. B3LYP-D4, with estimated thermal terms, judges which minima off the path are so reached. But where such a minimum seemed deep enough to raise the barrier, and its way in lay within about 30 kJ/mol of that top, ωB97M-V at 25 °C settles it for all methods. Every method's barrier is along the path that is lowest by ωB97M-V, which needn't be its own lowest. Rates are Eyring's, with no tunnelling or recrossing. The continuum is that of pure water at 25 °C at every temperature, which is a rough stand-in for a hot or concentrated bath, and its own entropy is counted in the energy. Bringing molecules together costs a gas's entropy here, so a barrier from the separate reactants probably grows too fast with temperature, by roughly 15 kJ/mol in 100 K, and these rates give no reliable activation energy."}, "known_errors": "These calculations missed their check against measurements, in every method. On 31 measured rates of molecules in water, ωB97M-V's barriers are 13 kJ/mol (17%) off on average, which is over a hundredfold in rate. It orders 49 of 53 clearly different pairs of molecules' rates rightly, but its differences are about as far off as the measured ones are large. Against 19 etch rates of Si, Ge and their compounds, each taken as one site's barrier, it's 27 kJ/mol (30%) off, and orders only 16 of 21 clear pairs rightly, so it doesn't predict selectivities. Its 22 activation energies are 30 kJ/mol (51%) too low on average. No molecule tested an oxidation, fluoride's attack on Si, or any bond of Si or Ge but Si–O, and nothing tested HfO₂, ZrO₂, a low-k film or any III–V compound but AlN. For metals, ωB97M-V's barriers are 15 kJ/mol (29%) too low on average for eight exchanges on dissolved Al and Ga. Against nine etch rates of metals' oxides they are 44 (54%) too low, and order only 8 of 14 clear pairs rightly. Water's own path also runs in such a bath, so a barrier above water's doesn't mean that this etchant slows the step. In our own tests, three new searches in place of the one, with an earlier and less thorough way of following them up, moved 102 barriers by 4 kJ/mol (6%) on average, 13 of them by over 10, and by at most 26. Converging and vibrating the structures again in a triple-zeta basis on every atom moved 21 smaller cases' barriers by 1.2 kJ/mol (1.4%) on average, and by at most 4. The forces leave out the grid's response. Adding it, on a finer grid, moved 34 structures' free energies by 0.3 kJ/mol on average (0.4% of a typical barrier), and by at most 3.", "separate_reactants": {"about": "The zero of every level is the cluster alone at 1 mol/L, and the etchant together with its waters at 1 mol/L, each in the continuum. Its metal has taken up no more water there, so the other levels include any that it then binds.", "cluster": {"centre": "Nb6", "centre's_charge": 1.92, "centre's_neighbours": [{"atoms": "Nb6–O5", "group": "O(Nb), which leaves", "length_ang": 1.918, "bond_order": 0.84, "charge": -0.82, "hydrogen_bonds_accepted": 0}, {"atoms": "Nb6–O7", "group": "O", "length_ang": 1.73, "bond_order": 1.8, "charge": -0.72, "hydrogen_bonds_accepted": 0, "angle_from_the_leaving_atom": 108}, {"atoms": "Nb6–O8", "group": "OH", "length_ang": 1.916, "bond_order": 0.9, "charge": -0.81, "hydrogen_bonds_accepted": 0, "angle_from_the_leaving_atom": 110}, {"atoms": "Nb6–O9", "group": "OH", "length_ang": 1.917, "bond_order": 0.9, "charge": -0.81, "hydrogen_bonds_accepted": 0, "angle_from_the_leaving_atom": 110}], "highest_filled_eV": -11.286, "lowest_empty_eV": 0.544}, "etchant_with_its_waters": {"molecules": "H₃O⁺ + 3 H₂O", "highest_filled_eV": -12.24, "imaginary_modes_counted_as_real_per_cm": ["30i"]}}, "mechanism": "hydrolysis, in which the metal's uptake of water isn't counted as a step of its own", "lowest_path_found": [{"point": "the reactants' complex", "molecules": "Nb₂H₁₃O₁₁⁺", "free_energy_at_25_C_kJ_per_mol": {"ωB97M-V": -29.5, "PBE0-D3(BJ)": -1.5, "r²SCAN-D4": -20.7, "LC-ωPBE-D3(BJ)": -20.4, "ωB97M-V in C-PCM": -48.4}, "energy_without_thermal_terms_by_ωB97M-V_kJ_per_mol": -117.6, "centre": "Nb6", "centre's_charge": 1.82, "centre's_neighbours": [{"atoms": "Nb6–O5", "group": "O(Nb), which leaves", "length_ang": 1.893, "bond_order": 0.95, "charge": -0.76, "hydrogen_bonds_accepted": 0}, {"atoms": "Nb6–O7", "group": "O", "length_ang": 1.733, "bond_order": 1.85, "charge": -0.67, "hydrogen_bonds_accepted": 0, "angle_from_the_leaving_atom": 105}, {"atoms": "Nb6–O8", "group": "OH", "length_ang": 1.928, "bond_order": 0.9, "charge": -0.8, "hydrogen_bonds_accepted": 0, "angle_from_the_leaving_atom": 101}, {"atoms": "Nb6–O9", "group": "OH₂", "length_ang": 2.338, "bond_order": 0.22, "charge": -0.76, "hydrogen_bonds_accepted": 0, "angle_from_the_leaving_atom": 87}, {"atoms": "Nb6–O12", "group": "OH₂", "length_ang": 2.248, "bond_order": 0.3, "charge": -0.72, "hydrogen_bonds_accepted": 0, "angle_from_the_leaving_atom": 87}, {"atoms": "Nb6–O13", "group": "OH₂", "length_ang": 2.251, "bond_order": 0.3, "charge": -0.7, "hydrogen_bonds_accepted": 0, "angle_from_the_leaving_atom": 160}]}, {"point": "saddle 1", "what": "Between the two ends of its descents, Nb6–O5 breaks.", "unstable_mode_per_cm": "49i", "that_mode_mostly_changes": ["O5–Nb6"], "free_energy_at_25_C_kJ_per_mol": {"ωB97M-V": 0.4, "PBE0-D3(BJ)": 23.5, "r²SCAN-D4": 7.9, "LC-ωPBE-D3(BJ)": 6.8, "ωB97M-V in C-PCM": -18.4}, "energy_without_thermal_terms_by_ωB97M-V_kJ_per_mol": -77.6, "centre": "Nb6", "centre's_charge": 1.87, "centre's_neighbours": [{"atoms": "Nb6–O5", "group": "O(Nb), which leaves", "length_ang": 3.164, "bond_order": 0.04, "charge": -0.64, "hydrogen_bonds_accepted": 1}, {"atoms": "Nb6–O7", "group": "O", "length_ang": 1.724, "bond_order": 1.87, "charge": -0.67, "hydrogen_bonds_accepted": 0, "angle_from_the_leaving_atom": 167}, {"atoms": "Nb6–O8", "group": "OH", "length_ang": 1.937, "bond_order": 0.87, "charge": -0.82, "hydrogen_bonds_accepted": 0, "angle_from_the_leaving_atom": 61}, {"atoms": "Nb6–O9", "group": "OH", "length_ang": 1.979, "bond_order": 0.71, "charge": -0.81, "hydrogen_bonds_accepted": 1, "angle_from_the_leaving_atom": 79}, {"atoms": "Nb6–O12", "group": "OH", "length_ang": 1.975, "bond_order": 0.72, "charge": -0.8, "hydrogen_bonds_accepted": 1, "angle_from_the_leaving_atom": 80}, {"atoms": "Nb6–O13", "group": "OH₂", "length_ang": 2.276, "bond_order": 0.27, "charge": -0.71, "hydrogen_bonds_accepted": 0, "angle_from_the_leaving_atom": 81}]}, {"point": "the products' complex", "molecules": "NbH₈O₆⁺ + NbH₅O₅", "free_energy_at_25_C_kJ_per_mol": {"ωB97M-V": -5.3, "PBE0-D3(BJ)": 13.2, "r²SCAN-D4": 0.0, "LC-ωPBE-D3(BJ)": -0.8, "ωB97M-V in C-PCM": -16.1}, "energy_without_thermal_terms_by_ωB97M-V_kJ_per_mol": -81.8, "centre": "Nb6", "centre's_charge": 1.89, "centre's_neighbours": [{"atoms": "Nb6–O5", "group": "OH(Nb), which leaves", "length_ang": 6.062, "bond_order": 0, "charge": -0.79, "hydrogen_bonds_accepted": 0}, {"atoms": "Nb6–O7", "group": "O", "length_ang": 1.726, "bond_order": 1.85, "charge": -0.68, "hydrogen_bonds_accepted": 0}, {"atoms": "Nb6–O8", "group": "OH", "length_ang": 1.974, "bond_order": 0.72, "charge": -0.81, "hydrogen_bonds_accepted": 1}, {"atoms": "Nb6–O9", "group": "OH", "length_ang": 1.923, "bond_order": 0.91, "charge": -0.8, "hydrogen_bonds_accepted": 0}, {"atoms": "Nb6–O12", "group": "OH₂", "length_ang": 2.307, "bond_order": 0.26, "charge": -0.73, "hydrogen_bonds_accepted": 0}, {"atoms": "Nb6–O13", "group": "OH", "length_ang": 1.97, "bond_order": 0.73, "charge": -0.81, "hydrogen_bonds_accepted": 1}]}], "barrier": {"at_25_C_kJ_per_mol": {"ωB97M-V": 29.9, "PBE0-D3(BJ)": 25.0, "r²SCAN-D4": 28.6, "LC-ωPBE-D3(BJ)": 27.2, "ωB97M-V in C-PCM": 32.3}, "range_over_the_methods_kJ_per_mol": 7.3, "that_range_as_percent_of_ωB97M-V's_barrier": 24, "by_ωB97M-V_it_runs": "from the reactants' complex to saddle 1", "its_parts_by_ωB97M-V_kJ_per_mol": {"energy_in_a_vacuum": -25.6, "the_continuum": 65.6, "zero_point_energy": -10.1, "thermal_enthalpy": -0.9, "minus_T_times_entropy": 0.9}, "the_same_rise_by_the_structures'_B3LYP-D4_kJ_per_mol": 26.7, "the_same_rise_in_repeats_kJ_per_mol": {"ωB97M-V/def2-QZVPPD": 30.1, "ωB97M-V by Psi4": 29.8}}, "rates": [{"celsius": 25, "barrier_by_ωB97M-V_kJ_per_mol": 29.9, "log10_of_the_rate_per_second_with_1_mol_per_L_of_etchant": {"ωB97M-V": 7.6, "PBE0-D3(BJ)": 8.4, "r²SCAN-D4": 7.8, "LC-ωPBE-D3(BJ)": 8.0, "ωB97M-V in C-PCM": 7.1}}, {"celsius": 80, "barrier_by_ωB97M-V_kJ_per_mol": 30.2, "log10_of_the_rate_per_second_with_1_mol_per_L_of_etchant": {"ωB97M-V": 8.4, "PBE0-D3(BJ)": 7.6, "r²SCAN-D4": 8.6, "LC-ωPBE-D3(BJ)": 8.8, "ωB97M-V in C-PCM": 8.1}}, {"celsius": 160, "barrier_by_ωB97M-V_kJ_per_mol": 30.9, "log10_of_the_rate_per_second_with_1_mol_per_L_of_etchant": {"ωB97M-V": 9.2, "PBE0-D3(BJ)": 6.6, "r²SCAN-D4": 8.5, "LC-ωPBE-D3(BJ)": 8.6, "ωB97M-V in C-PCM": 9.1}}], "net_reaction": {"about": "That bond's reaction with the neutral reagent, between separate molecules in the continuum with no explicit water, each at 1 mol/L but for water, which is pure. Against eight measured equilibria, ωB97M-V's net reactions are 28 kJ/mol (109%) too favourable for the four in which HF replaces a borate's OH, and 6 (47%) off on average for the rest.", "smiles": "O + [O]=[Nb]([OH])([OH])[O][Nb](=[O])([OH])[OH] >> [O]=[Nb]([OH])([OH])[OH] + [O]=[Nb]([OH])([OH])[OH]", "free_energy_at_25_C_kJ_per_mol": {"ωB97M-V": 4.1, "PBE0-D3(BJ)": 6.9, "r²SCAN-D4": 5.4, "LC-ωPBE-D3(BJ)": 6.3, "CCSD(T)": 16.7, "ωB97M-V in C-PCM": 4.9}, "energy_without_thermal_terms_by_ωB97M-V_kJ_per_mol": 26.4}, "starts_in_the_search": 11625, "series": ["MO(OH)₂–OMO(OH)₂, in which what changes is the element M", "NbO(OH)₂–ONbO(OH)₂ with each etchant"], "structures_ang": {"the separate cluster": ["O -0.742 1.540 -2.140", "Nb -0.980 1.548 -0.426", "O -2.856 1.483 -0.040", "O -0.230 3.146 0.318", "O -0.106 0.009 0.311", "Nb 1.027 -1.538 0.325", "O 2.045 -1.480 -1.072", "O -0.034 -3.133 0.275", "O 2.109 -1.538 1.907", "H -3.551 1.402 -0.714", "H 0.262 3.809 -0.194", "H -0.025 -3.774 -0.455", "H 3.079 -1.475 1.905"], "the reactants' complex": ["O 0.203 -3.188 1.298", "Nb -0.527 -1.631 1.085", "O -2.389 -2.115 0.744", "O 0.796 -0.382 1.934", "O -0.004 -1.180 -0.729", "Nb 0.818 0.019 -1.941", "O 0.060 -0.307 -3.466", "O 2.572 -0.761 -2.121", "O 1.695 1.101 -0.063", "O -1.312 -1.535 3.227", "O -1.580 0.667 1.084", "O -0.758 1.504 -1.337", "O 1.642 1.934 -2.792", "H -3.143 -1.511 0.819", "H 1.525 -0.797 2.420", "H 2.909 -1.081 -2.973", "H 2.659 1.202 -0.035", "H -2.273 -1.591 3.360", "H -0.997 -0.800 3.778", "H 1.434 0.595 0.764", "H -1.193 1.243 1.765", "H -2.541 0.722 1.215", "H -1.498 1.602 -1.957", "H -1.151 1.280 -0.451", "H 1.090 2.392 -3.448", "H 1.962 2.618 -2.179"], "saddle 1": ["O 0.977 -1.692 0.536", "Nb -0.525 -0.513 1.617", "O 1.166 -0.885 3.245", "O -1.295 -2.106 2.374", "O -1.453 -0.321 0.168", "Nb -0.060 0.228 -2.619", "O 0.374 0.389 -4.279", "O -1.795 -0.633 -2.605", "O 0.976 1.425 -1.432", "O -1.228 0.827 2.809", "O 1.017 0.992 1.116", "O 0.993 -1.333 -2.022", "O -1.405 2.061 -2.527", "H 1.802 -0.169 3.406", "H -1.008 -2.493 3.217", "H -2.162 -0.705 -1.702", "H 1.699 1.963 -1.793", "H 0.878 -1.189 4.121", "H -1.817 1.537 2.508", "H -0.978 2.933 -2.570", "H 0.938 1.835 1.591", "H 1.049 1.208 0.126", "H 1.033 -1.591 -0.472", "H 1.118 -2.116 -2.581", "H 1.880 -1.748 0.887", "H -2.175 2.095 -3.120"], "the products' complex": ["O 0.608 -1.743 3.016", "Nb 1.071 -0.822 1.394", "O 1.455 1.004 2.832", "O 0.533 -1.939 0.175", "O 2.974 -1.103 1.377", "Nb -1.563 0.451 -2.330", "O -2.287 -0.087 -3.801", "O -2.484 -0.090 -0.670", "O -2.068 2.303 -2.210", "O -0.866 0.182 1.366", "O 1.480 0.873 0.031", "O -0.738 -1.696 -2.167", "O 0.379 0.780 -2.353", "H 1.369 1.908 2.487", "H 0.839 -1.423 3.903", "H -2.975 -0.926 -0.620", "H -2.630 2.769 -2.849", "H 3.569 -0.592 1.950", "H -1.510 0.068 0.596", "H -0.954 1.090 1.699", "H 2.415 1.110 -0.083", "H 1.014 1.005 3.698", "H -0.263 -1.869 -1.310", "H -1.391 -2.407 -2.267", "H 1.068 0.845 -0.889", "H 0.956 0.310 -2.976"]}, "run_times": ["search by a learned potential (OrbMol-v2) plus a model of solvation (26 atoms): 659 s on 32 vCPUs (AMD EPYC).", "convergence of saddles, with the descents to their ends, by B3LYP-D4 in C-PCM water, in PySCF, 2 runs (26 atoms): 702 to 753 s each on 16 vCPUs (AMD EPYC).", "relaxation of the lowest candidates by B3LYP-D4 in C-PCM water, in PySCF, 4 runs (26 atoms): 492 to 624 s each on 16 vCPUs (AMD EPYC, Intel Xeon).", "search by a learned potential (OrbMol-v2) plus a model of solvation, 5 runs (13 to 26 atoms): 95 to 839 s each on 16 vCPUs (AMD EPYC, Intel Xeon).", "vibrations by B3LYP-D4 in C-PCM water, in PySCF, 4 runs (26 atoms): 697 to 1,262 s each on 32 vCPUs (AMD EPYC, Intel Xeon).", "def2-TZVPD single points in PySCF, in four functionals in SMD water, and in ωB97M-V also in C-PCM and a vacuum, 6 runs (26 atoms): 802 to 1,027 s each on 8 vCPUs (AMD EPYC, Intel Xeon).", "relaxation of the lowest candidates by B3LYP-D4 in C-PCM water, in PySCF (13 atoms): 688 s on 8 vCPUs (AMD EPYC).", "vibrations by B3LYP-D4 in C-PCM water, in PySCF (13 atoms): 224 s on 16 vCPUs (AMD EPYC).", "relaxation of the lowest candidates by B3LYP-D4 in C-PCM water, in PySCF, 3 runs (3 to 13 atoms): 17 to 107 s each on 4 vCPUs (AMD EPYC).", "vibrations by B3LYP-D4 in C-PCM water, in PySCF, 3 runs (3 to 13 atoms): 7 to 149 s each on 4 vCPUs (AMD EPYC, Intel Xeon).", "search by a learned potential (OrbMol-v2) plus a model of solvation, 2 runs (3 to 8 atoms): 10 to 244 s each on 4 vCPUs (AMD EPYC, Intel Xeon).", "ωB97M-V/def2-QZVPPD single point in SMD water, in PySCF, 3 runs (26 atoms): 372 to 457 s each on 16 vCPUs (AMD EPYC).", "def2-TZVPD single points in PySCF, in four functionals in SMD water, and in ωB97M-V also in C-PCM and a vacuum, 4 runs (3 to 13 atoms): 18 to 470 s each on 4 vCPUs (AMD EPYC, Intel Xeon).", "ωB97M-V/def2-QZVPPD single point in SMD water, in PySCF (13 atoms): 189 s on 8 vCPUs (AMD EPYC).", "ωB97M-V/def2-QZVPPD single point in SMD water, in PySCF (13 atoms): 79 s on 4 vCPUs (Intel Xeon)."]}